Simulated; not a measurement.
{"formula": "CoCr2O4", "space_group": "Fd-3m", "property": "relaxed structure and ground state", "method": {"name": "AM05", "program": "VASP 6.6.1", "in_general": "The crystal is relaxed with density functional theory in VASP, a plane-wave PAW code, using AM05, a GGA functional, with spin. DFT starts from a learned potential's guess (PET-MAD or PET-OMat) where that lies near the starting structure, and from the starting structure too where the guess goes far. A few collinear magnetic orders are tried wherever a moment survives, and the relaxation keeps the starting symmetry unless such an order lowers it. All this is at 0 K, for perfectly ordered crystals, without zero-point energy, spin–orbit coupling, a Hubbard U or long-range dispersion forces. VASP gives the energies, forces and stresses, and our own optimiser moves the atoms and the cell, with the stress corrected for the finite cutoff.", "caveats": ["The ground state's runs didn't search the filling of the open d or f shell, so a state of lower energy, perhaps with a gap, may have been missed."]}, "values": {"volume_Å3_per_atom": 9.91, "density_g_per_cm3": 5.43, "band_gap_eV": 0.07, "least_direct_gap_eV": 0.12, "magnetic_order": "ferrimagnetic", "net_spin_moment_μB_per_formula_unit": 0.0, "largest_atomic_spin_moment_μB": 2.23}, "structure": {"origin_choice": 2, "cell": {"a": 8.218}, "sites": [["Co", "8a", 0.125, 0.125, 0.125], ["Cr", "16d", 0.5, 0.5, 0.5], ["O", "32e", 0.2603, 0.2603, 0.2603]], "relaxed_in": "AM05", "starting_structure": "a measured one from the Crystallography Open Database", "before_relaxation": {"space_group": "Fd-3m", "origin_choice": 2, "cell": {"a": 8.335}, "sites": [["Co", "8a", 0.125, 0.125, 0.125], ["Cr", "16d", 0.5, 0.5, 0.5], ["O", "32e", 0.261, 0.261, 0.261]]}}, "measured": ["Measured at an unlisted temperature: a = 8.335 Å (Polyhedron, 1986; COD 9013147). The relaxed volume is 4.2% smaller. In the measured cell, the relaxed fractional coordinates put every atom within 0.01 Å of its measured place."], "notes_on_the_results": {"notes": ["Relaxed CoCr₂O₄: space group Fd-3m, 14 atoms in the primitive cell, 9.91 Å³ per atom, 5.43 g/cm³", "Neighbours: Co has 4 O at 1.93 Å [CoO₄ tetrahedron]. Cr has 6 O at 1.97 Å [CrO₆ octahedron, angles 85 to 95°]. O has 1 Co at 1.93 Å and 3 Cr at 1.97 Å. The shortest Cr–Cr distance is 2.91 Å, Co–Cr 3.41 Å and Co–Co 3.56 Å.", "Elemental O couldn't be calculated in AM05, so there is no formation energy.", "Magnetism: ferrimagnetic, with no net moment. Spins are opposed in half of the Cr–Cr pairs at 2.91 Å and in 3/4 of the Co–Cr pairs at 3.41 Å. The moments within atomic spheres, whose radii are about 0.4 of each atom's shortest bond and so grow with it, are Co 2.15; Cr 2.23 and −2.22; O 0.07 μB.", "This is the lowest state found from 11 collinear starts. On the structure relaxed from parallel spins, rougher runs with fewer k-points give the states these energies in meV per Co or Cr atom, by the share of pairs that are opposed: Co opposed to Cr (none of Cr–Cr at 2.93 Å, all of Co–Cr at 3.44 Å and none of Co–Co at 3.59 Å), −192; this order (half of Cr–Cr at 2.93 Å, 3/4 of Co–Cr at 3.44 Å and none of Co–Co at 3.59 Å), −181; 2/3 of Cr–Cr at 2.93 Å, half of Co–Cr at 3.44 Å and all of Co–Co at 3.59 Å, −156; parallel, 0. With each relaxed and with the full k-points, this state lies 199 meV per Co or Cr atom below parallel spins. The order that is lowest in the list ends 1.3 meV per Co or Cr atom above this one. The list leaves out further states, from −152 up.", "This order strains the crystal by up to 2.0% and shifts atoms by up to 0.02 Å, which is averaged out in the structure above.", "Band gap (AM05): 0.07 eV, indirect, from a point near k = (0.77, 0.43, 0.06) to X. Both edges belong to the spin of the negative moments. The least direct gap within one spin is 0.12 eV, at X. Here k is in the reciprocal axes of the conventional cell."]}, "run_times": {"this_calculation": ["VASP, AM05 single point, 17 runs (14 atoms): from 30 s (3×3×3 k-mesh, spin-polarised, light settings) to 2.5 min (7×7×7 k-mesh, spin-polarised) on 16 vCPUs, summing to 24 min.", "VASP, AM05 single point, 2 runs (28 atoms, 64 k-points, spin-polarised, light settings): 2.2 to 10 min each on 32 vCPUs (AMD EPYC).", "The learned potential PET-OMat, finite-difference Hessian to precondition DFT's relaxation, 5 runs: from 5 s (14 atoms) to 7 s (28 atoms) on 4 vCPUs (AMD EPYC), summing to 28 s.", "VASP, AM05 relaxation, 4 runs (14 atoms, spin-polarised): from 1.7 min (4×4×4 k-mesh, 3 steps) to 6.0 min (4×4×4 k-mesh, 5 steps) on 16 vCPUs, summing to 18 min.", "VASP, AM05 relaxation (28 atoms, 36 k-points, spin-polarised, 5 steps): 9.5 min on 32 vCPUs (AMD EPYC).", "VASP, AM05 single point with band energies (14 atoms, 175 k-points, bands at 158 k-points, spin-polarised): 11 min on 16 vCPUs (AMD EPYC).", "Together these used 26 vCPU-hours."]}}